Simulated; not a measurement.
{"formula": "BaSr3Mn4O12", "space_group": "P-6m2", "property": "dielectric response", "method": {"name": "r²SCAN+U (U = 1.7 eV on Mn) finite displacements for the vibrations and the Born charges, by forces and Berry phases, and HSE06 perturbation theory for the electronic permittivity, at 0 K, in its magnetic order", "program": "dft", "known_error": "In our tests of this method on magnetic insulators in which HSE06 gave a value, most of them with a U, the electronic permittivity was typically 5% from the measured one (12 crystals, whose mean errors reached 10%), and the static one typically 7% (15, many measured at room temperature, whose mean errors reached 21%)."}, "notes": ["Perturbation theory here doesn't take r²SCAN with spin, so the electronic permittivity is HSE06's, on the same structure.", "The indices and the reflectance, at normal incidence, hold well below the gap and above the vibrations, and the polarisability is by Clausius and Mossotti's relation. A single permittivity is a mean over directions, and the single index and the reflectance follow from the mean electronic permittivity. The principal indices are listed lowest first, and the birefringence is their spread.", "Tensors have x along a and y in the plane of a and b, and a Born tensor is that of the atom at its site's listed position, with a row for each direction of the field. An element's sites are numbered in the structure's order.", "The listed frequencies are harmonic, at Γ and transverse, with each degenerate set given once. Stability away from Γ wasn't calculated.", "The static permittivity is for a cell that keeps its shape, so it leaves out any part from a piezoelectric strain.", "The remaining notes are on the crystal's structure and ground state.", "In our tests on oxides, the gap in r²SCAN with a U missed measured ones by 0.5 eV on average, and was about as often too wide as too narrow.", "r²SCAN+U can choose the wrong magnetic order, or give one to a crystal that really has none."], "values": {"static_permittivity": 28.8, "electronic_permittivity": 5.35, "ionic_permittivity": 23.5, "refractive_index": 2.31, "principal_refractive_indices": [2.208, 2.208, 2.512], "birefringence": 0.304, "reflectance_below_the_gap": 0.157, "electronic_polarisability_Å3_per_formula_unit": 33.8, "static_permittivity_tensor": [[17.5, 0, 0], [0, 17.5, 0], [0, 0, 51.6]], "electronic_permittivity_tensor": [[4.87, 0, 0], [0, 4.87, 0], [0, 0, 6.31]], "born_charges_e": [{"site": "Ba", "mean": 2.7, "tensor": [[2.72, 0, 0], [0, 2.72, 0], [0, 0, 2.65]]}, {"site": "Sr1", "mean": 2.5, "tensor": [[2.48, 0, 0], [0, 2.48, 0], [0, 0, 2.54]]}, {"site": "Sr2", "mean": 2.95, "tensor": [[3.09, 0, 0], [0, 3.09, 0], [0, 0, 2.66]]}, {"site": "Mn1", "mean": 4.62, "tensor": [[3.93, 0, 0], [0, 3.93, 0], [0, 0, 6.0]]}, {"site": "Mn2", "mean": 4.6, "tensor": [[3.81, 0, 0], [0, 3.81, 0], [0, 0, 6.17]]}, {"site": "O1", "mean": -2.13, "tensor": [[-2.07, 0.4, 0], [0.4, -1.61, 0], [0, 0, -2.72]]}, {"site": "O2", "mean": -2.21, "tensor": [[-2.21, 0.57, 0], [0.57, -1.55, 0], [0, 0, -2.87]]}, {"site": "O3", "mean": -2.75, "tensor": [[-3.29, 1.17, 1.46], [1.17, -1.94, -0.84], [1.82, -1.05, -3.02]]}], "infrared_active_frequencies_cm-1": [52, 116, 133, 133, 156, 159, 212, 252, 277, 344, 347, 441, 447, 462, 534, 562, 595, 612, 719], "permittivity_that_each_adds": [9.63, 0.64, 0.01, 1.63, 3.26, 0.81, 0.01, 0.01, 0.02, 0.05, 3.47, 0.45, 0.96, 0.29, 1.37, 0.01, 0.68, 0.01, 0.18], "other_optical_frequencies_cm-1": [51, 57, 72, 129, 161, 261, 287, 312, 337, 339, 346, 427, 444, 450, 453, 580, 645, 657, 796], "highest_polar_longitudinal_frequency_cm-1": 798}, "structure": {"cell": {"a": 5.499, "c": 9.136}, "sites": [["Ba", "1a", 0, 0, 0], ["Sr", "1d", "1/3", "2/3", 0.5], ["Sr", "2i", "2/3", "1/3", 0.2611], ["Mn", "2g", 0, 0, 0.3635], ["Mn", "2h", "1/3", "2/3", 0.1377], ["O", "3j", 0.4827, 0.5173, 0], ["O", "3k", 0.8486, 0.1514, 0.5], ["O", "6n", 0.1684, 0.8316, 0.2546]], "relaxed_in": "r²SCAN+U (U = 1.7 eV on Mn)", "starting_structure": "a calculated one from the Materials Project"}, "ground_state": {"method": "r²SCAN+U", "program": "dft", "energy_above_hull_meV_per_atom": 15, "magnetic_order": "antiferromagnetic"}, "notes_on_the_results": {"notes": ["Of the 23.5 that the ions add to the mean permittivity, 9.63 comes from the vibration at 52 cm⁻¹ (kinetic energy 77% Sr, 11% O and 11% Mn), 3.47 from that at 347 cm⁻¹ (58% O and 42% Mn) and 3.26 from that at 156 cm⁻¹ (32% Ba, 24% O, 23% Sr and 21% Mn). The polar vibrations' mean frequency, weighted by what each adds and taken over inverse squares, is 77 cm⁻¹.", "The lowest optical vibration's kinetic energy is 100% O, and the highest one's 90% O.", "For comparison, the crystal was relaxed again and calculated wholly in PBEsol, with a U of 3.9 eV on Mn. Its volume there is 1.1% smaller. Its gap on the k-mesh is then 1.88 eV. That gives a mean electronic permittivity of 6.42 and no firm static one, with the lowest vibration at 51i cm⁻¹. That relaxation, and any run in PBEsol with phonons or Berry phases, count in this record's times, but not in its values."]}, "run_times": {"this_property": ["r²SCAN+U finite-difference Γ-point phonons with their ground state (20 atoms, 75 k-points, spin-polarised): 4.6 min on 16 vCPUs (AMD EPYC).", "r²SCAN+U single point with Berry-phase polarisation, 21 runs (20 atoms, 144 k-points, spin-polarised): 12 to 56 s each on 16 vCPUs, summing to 9.2 min.", "HSE06 single point (20 atoms, 32 k-points, spin-polarised): 43 s on 16 vCPUs (AMD EPYC).", "HSE06 DFPT permittivity and Born charges with their ground state (20 atoms, 32 k-points, further k-points of its own for the field's response, spin-polarised): 12 min on 32 vCPUs (Intel Xeon).", "PBEsol+U single point, 2 runs (20 atoms, spin-polarised): 16 s (75 k-points) and 32 s (196 k-points) on 4 vCPUs (AMD EPYC).", "PBEsol+U relaxation (20 atoms, 75 k-points, spin-polarised, 7 steps): 11 s on 16 vCPUs (AMD EPYC).", "PBEsol+U single point with band energies, 2 runs (20 atoms, 196 k-points, spin-polarised): 26 s (bands at 63 k-points) and 33 s (bands at 16 k-points) on 16 vCPUs.", "PBEsol+U DFPT Γ-point phonons, permittivity and Born charges with their ground state (20 atoms, 75 k-points, further k-points of its own for the field's response, spin-polarised): 2.1 min on 16 vCPUs (AMD EPYC).", "Together these used 11 vCPU-hours."]}}